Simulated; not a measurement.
{"formula": "CoCO3", "space_group": "Cmcm", "property": "electric field gradients and quadrupole couplings", "method": {"name": "r²SCAN+U (U = 2.3 eV on Co)", "program": "dft", "known_error": "In our tests on 74 crystals, none a known magnet or with a U, 83 quadrupole couplings lay typically 10% from the measured ones, but small ones can be far off, and in four salts with nearly degenerate d orbitals Fe's Mössbauer splittings were mostly 1.6 to 3 times too large."}, "notes": ["The gradients are for atoms at rest. Vzz is the tensor's principal value of largest size. A coupling is the size of eQVzz/h, for the isotope's tabulated quadrupole moment Q (Stone, IAEA, INDC(NDS)-0833, 2021). A site's number counts its element's sites in the structure's order.", "The gradients are those of the magnetic state, whose order, uneven filling of the orbitals or slight distortion can give a site a gradient or an asymmetry that the structure's symmetry forbids. Where it makes a site's atoms differ, the largest is given. An NQR line leaves out the hyperfine field of that order, which would split it.", "The remaining notes are on the crystal's structure and ground state.", "In our tests on oxides, the gap in r²SCAN with a U missed measured ones by 0.5 eV on average, and was about as often too wide as too narrow.", "r²SCAN+U can choose the wrong magnetic order, or give one to a crystal that really has none."], "caution": "The crystal's structure or ground state is in some doubt; see the notes after the results.", "structure": {"cell": {"a": 3.233, "b": 8.158, "c": 7.419}, "sites": [["Co", "4a", 0, 0, 0], ["C", "4c", 0, 0.2849, 0.25], ["O", "4c", 0, 0.1285, 0.25], ["O", "8f", 0, 0.3631, 0.099]], "relaxed_in": "r²SCAN+U (U = 2.3 eV on Co)", "starting_structure": "a calculated one from the Alexandria database"}, "values": {"sites": {"Co": {"Vzz_1e21_V_per_m2": 9.59, "asymmetry": 0.1, "Vzz_axis": "at 56° to its shortest bond (to O)", "isotope": "59Co", "quadrupole_coupling_size_MHz": 97.4, "highest_NQR_line_MHz": 20.8}, "C": {"Vzz_1e21_V_per_m2": 2.97, "asymmetry": 0.08}, "O1": {"Vzz_1e21_V_per_m2": 11.2, "asymmetry": 0.52, "isotope": "17O", "quadrupole_coupling_size_MHz": 6.93, "highest_NQR_line_MHz": 1.98}, "O2": {"Vzz_1e21_V_per_m2": -14.8, "asymmetry": 0.74, "isotope": "17O", "quadrupole_coupling_size_MHz": 9.15, "highest_NQR_line_MHz": 2.53}}}, "ground_state": {"method": "r²SCAN+U", "program": "dft", "energy_above_hull_meV_per_atom": 41, "magnetic_order": "antiferromagnetic"}, "notes_on_the_results": {"notes": ["Among the atoms of Co, Vzz lies along 2 different directions.", "By Löwdin's projections, Co's d orbitals hold 7.21 electrons, and dxy + dx²−y² − (dxz + dyz)/2 − dz² is +0.29, with z along the axis of Vzz. These counts move charge from anions to cations, so they compare only between sites with like neighbours, and to about 0.03 electron. A positive imbalance makes Vzz more positive, but uneven p orbitals, which aren't counted, often outweigh it.", "The remaining notes are on the crystal's structure and ground state.", "The crystal lies 41 meV per atom above another structure of this formula, a measured one (COD 9007713) in space group R-3c.", "The electrons with a U may settle in several states, and this is the lowest that a search found in this cell."]}, "run_times": {"this_property": ["r²SCAN+U single point with electric field gradients (10 atoms, 432 k-points, spin-polarised): 24 s on 16 vCPUs (Intel Xeon).", "r²SCAN+U single point (10 atoms, 432 k-points, spin-polarised): 23 s on 16 vCPUs (Intel Xeon).", "Together these used 13 vCPU-minutes."]}}